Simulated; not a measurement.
{"formula": "YbBiO4", "space_group": "P2/c", "property": "Bader charges", "method": {"name": "r²SCAN, with Bader's analysis of the density", "program": "our DFT code", "known_error": "In our tests on over 100 crystals, our DFT code's and VASP's mean charges of an element differed by 0.01 e in the median, and by about 0.3 e at most, in perchlorates, where our DFT code's match a calculation with all the electrons."}, "notes": ["A Bader charge is not an oxidation state: in a salt it's usually smaller, and in an alloy it also counts how the atoms share the space.", "Our own script averages the atoms' charges, and gives any maximum of the density on a bond between two like atoms of a non-metal or metalloid to those atoms.", "The values leave out spin–orbit coupling.", "The remaining notes are on the crystal's structure and ground state.", "r²SCAN binds trivalent Yb too weakly, by about 0.6 eV for each Yb atom beyond its usual error, and divalent YbCl₂ by 0.4, in our tests against measurement. It also puts Yb's filled 4f levels too high, which narrows the gap of a compound of divalent Yb or closes it.", "The ground state's two gaps alone don't show whether spin–orbit coupling has inverted the bands.", "Beside the open 4f shell of trivalent Ce, Eu or Yb, the gap in r²SCAN usually opens at the 4f levels, and was 4 to 8 times too narrow in our tests on five oxides.", "With spin–orbit coupling a gap in r²SCAN is usually too narrow, unless the bands are inverted, so it needn't be nearer the real one than the gap without.", "r²SCAN can choose the wrong magnetic order, or give one to a crystal that really has none."], "structure": {"cell": {"a": 5.208, "b": 5.421, "c": 5.402, "beta": 93.16}, "sites": [["Yb", "2e", 0, 0.2397, 0.25], ["Bi", "2f", 0.5, 0.7262, 0.25], ["O", "4g", 0.2433, 0.0505, 0.5603], ["O", "4g", 0.249, 0.4551, 0.973]], "relaxed_in": "r²SCAN", "starting_structure": "a guess, made by putting other elements into another crystal's structure, and relaxing or resizing it with learned potentials"}, "values": {"mean_charges_e": {"Yb": 2.23, "Bi": 2.55, "O": -1.19}, "mean_basin_volumes_Å3": {"Yb": 11.8, "Bi": 13.1, "O": 12.8}}, "ground_state": {"method": "r²SCAN", "program": "our DFT code", "energy_above_hull_meV_per_atom": 0, "magnetic_order": "antiferromagnetic"}, "run_times": {"this_property": ["Our DFT code, r²SCAN single point with Bader charges (12 atoms, 250 k-points, spin-polarised): 3.0 min on 16 vCPUs (Intel Xeon)."]}}